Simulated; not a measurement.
{"formula": "Sc2FeSi2", "space_group": "C2/m", "property": "magnetic moments under pressure", "method": {"name": "r²SCAN, from cells of slightly less and more volume with the shape and atoms relaxed, at 0 K", "program": "dft", "known_error": "In our tests of r²SCAN on three strongly magnetic metals, the net moment's fall with pressure was within 12% of the measured one in two of them, but three times too small in YFe₂, and in 29 crystals whose d ln m/d ln V was 1 or more, another meta-GGA found no magnetic order in half, and typically differed by a factor of two in the rest."}, "notes": ["The remaining notes are on the crystal's structure and ground state.", "r²SCAN can give a metal moments that are too large, or that the real one lacks, and can choose the wrong order."], "caution": "The crystal's structure or ground state is in some doubt; see the notes after the results.", "structure": {"cell": {"a": 9.896, "b": 3.986, "c": 9.471, "beta": 118.22}, "sites": [["Sc", "4i", 0.0028, 0, 0.3282], ["Sc", "4i", 0.1859, 0, 0.1066], ["Fe", "4i", 0.2741, 0, 0.633], ["Si", "4i", 0.3556, 0, 0.4347], ["Si", "4i", 0.4893, 0, 0.1219]], "relaxed_in": "r²SCAN", "starting_structure": "a calculated one from the Materials Project"}, "values": {"log_moment_slope_with_log_volume": 2.21, "hydrostatic_bulk_modulus_GPa": 110}, "ground_state": {"method": "r²SCAN", "program": "dft", "energy_above_hull_meV_per_atom": 0, "magnetic_order": "antiferromagnetic"}, "notes_on_the_results": {"notes": ["With 2% less and more volume (steps of 0.02 in ln V), and the shape and atoms relaxed, in the same magnetic order, the pressure changes by +2.28 and −2.11 GPa, which is a bulk modulus of 110 GPa. Each 1% of volume changes a by 0.37%, b by 0.30% and c by 0.34%, and the angles too.", "The integral of the spin density's size, which is 0.52 μB per atom, changes by −4.62% when squeezed and by +4.22% when stretched, so d ln m/d ln V is 2.21.", "The remaining notes are on the crystal's structure and ground state.", "In its magnetic order, a distortion shifts atoms by up to 0.03 Å, which is averaged out in the structure that is given."]}, "run_times": {"this_property": ["r²SCAN relaxation in a fixed cell, 9 runs (20 atoms, 300 k-points, spin-polarised): from 73 s (1 step) to 2.8 min (5 steps) on 16 vCPUs (AMD EPYC), summing to 17 min."]}}